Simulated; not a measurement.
{"series": "Ions by the loss of Cl from MCl3(NSi2H6), in the gas", "what_changes": "the central atom, M", "about": "These values are gathered from the members' own records, and the series may have further members that aren't given here. A pair of members is compared in the methods that have both. The methods disagree on it if two put it in opposite orders, each by more than any stated margin, and it's otherwise too close to tell if one is within that margin. Signs are counted likewise. A percentage is null where the mean size is within the margin. Agreement between methods doesn't show that they're right.", "quantities": [{"quantity": "the threshold at 0 K of dissociative attachment, with the electron on what is lost, in eV", "methods_and_checks": ["A threshold is the least energy that an electron has to bring for the parts at rest, with no barrier or resonance calculated, and a negative one means that the step gives out energy. Single points in PySCF, in a triple-zeta basis with diffuse functions (quadruple zeta for CCSD(T)), on ωB97X-D3(BJ) structures, with a shared spin–orbit shift and, unless the value is vertical, zero-point energy. A member may never have been made. Each ion has the lowest form that any start reached. Other isomers weren't searched for, and may lie lower. Thresholds of attachment aren't checked against measurements."], "members": [{"member": "e⁻ + TiCl3(NSi2H6) → TiCl2(NSi2H6) + Cl⁻", "note": "ωB97M-V is 0.39 eV from CCSD(T) for this value, so the main value is unsure.", "ωB97M-V": 0.29, "PBE0-D3(BJ)": 0.5, "r²SCAN-D4": 0.76, "B2GP-PLYP-D3(BJ)": 0.74, "CCSD(T)": 0.68}, {"member": "e⁻ + ZrCl3(NSi2H6) → ZrCl2(NSi2H6) + Cl⁻", "note": "ZrCl3(NSi2H6) has 1 further Zr–Si contact at a bonding distance (2.94 Å). ZrCl2(NSi2H6) has 1 further Zr–Si contact at a bonding distance (2.87 Å) and 1 further Zr–H contact at a bonding distance (2.32 Å).", "ωB97M-V": 1.39, "PBE0-D3(BJ)": 1.43, "r²SCAN-D4": 1.45, "B2GP-PLYP-D3(BJ)": 1.55, "CCSD(T)": 1.48}, {"member": "e⁻ + HfCl3(NSi2H6) → HfCl2(NSi2H6) + Cl⁻", "note": "HfCl3(NSi2H6) has 1 further Hf–Si contact at a bonding distance (2.94 Å).", "ωB97M-V": 1.71, "PBE0-D3(BJ)": 1.71, "r²SCAN-D4": 1.71, "B2GP-PLYP-D3(BJ)": 1.83, "CCSD(T)": 1.74}, {"member": "e⁻ + SiCl3(NSi2H6) → SiCl2(NSi2H6) + Cl⁻", "ωB97M-V": 1.28, "PBE0-D3(BJ)": 1.15, "r²SCAN-D4": 1.06, "B2GP-PLYP-D3(BJ)": 1.21, "CCSD(T)": 1.26}, {"member": "e⁻ + GeCl3(NSi2H6) → GeCl2(NSi2H6) + Cl⁻", "ωB97M-V": 0.31, "PBE0-D3(BJ)": 0.32, "r²SCAN-D4": 0.22, "B2GP-PLYP-D3(BJ)": 0.37, "CCSD(T)": 0.42}, {"member": "e⁻ + SnCl3(NSi2H6) → SnCl2(NSi2H6) + Cl⁻", "ωB97M-V": 0.06, "PBE0-D3(BJ)": 0.05, "r²SCAN-D4": -0.05, "B2GP-PLYP-D3(BJ)": 0.08, "CCSD(T)": 0.14}], "agreement": {"margin": 0.05, "all methods": {"on_each_member's_sign": {"agree": 5, "disagree": 0, "too_close_to_tell": 1}, "on_each_pair's_order": {"agree": 14, "disagree": 0, "too_close_to_tell": 1}}, "PBE0-D3(BJ) against ωB97M-V": {"on_each_member's_sign": {"agree": 5, "disagree": 0, "too_close_to_tell": 1}, "on_each_pair's_order": {"agree": 14, "disagree": 0, "too_close_to_tell": 1}, "mean_difference": 0.02, "mean_absolute_difference_as_percent_of_the_mean_size": 7.9, "mean_absolute_difference_in_changes_between_members_as_percent_of_their_mean_size": 14.9}, "r²SCAN-D4 against ωB97M-V": {"on_each_member's_sign": {"agree": 5, "disagree": 0, "too_close_to_tell": 1}, "on_each_pair's_order": {"agree": 14, "disagree": 0, "too_close_to_tell": 1}, "mean_difference": 0.0183, "mean_absolute_difference_as_percent_of_the_mean_size": 18.8, "mean_absolute_difference_in_changes_between_members_as_percent_of_their_mean_size": 32.3}, "B2GP-PLYP-D3(BJ) against ωB97M-V": {"on_each_member's_sign": {"agree": 6, "disagree": 0}, "on_each_pair's_order": {"agree": 14, "disagree": 0, "too_close_to_tell": 1}, "mean_difference": 0.123, "mean_absolute_difference_as_percent_of_the_mean_size": 17.5, "mean_absolute_difference_in_changes_between_members_as_percent_of_their_mean_size": 24.6}, "CCSD(T) against ωB97M-V": {"on_each_member's_sign": {"agree": 6, "disagree": 0}, "on_each_pair's_order": {"agree": 14, "disagree": 0, "too_close_to_tell": 1}, "mean_difference": 0.113, "mean_absolute_difference_as_percent_of_the_mean_size": 14.3, "mean_absolute_difference_in_changes_between_members_as_percent_of_their_mean_size": 18.4}}}, {"quantity": "the threshold at 0 K of dissociative ionisation, in eV", "methods_and_checks": ["A threshold is the least energy that an electron has to bring for the parts at rest, with no barrier or resonance calculated, and a negative one means that the step gives out energy. Single points in PySCF, in a triple-zeta basis with diffuse functions (quadruple zeta for CCSD(T)), on ωB97X-D3(BJ) structures, with a shared spin–orbit shift and, unless the value is vertical, zero-point energy. A member may never have been made. Each ion has the lowest form that any start reached. Other isomers weren't searched for, and may lie lower. The check that follows covers only the members that are marked as within it. On 16 measured thresholds of dissociative ionisation (of halomethanes, three hydrides and three carbonyls), ωB97M-V is off by a mean of 0.25 eV (2.1%), which passes the limit of 3% that was set beforehand, as do its trends."], "members": [{"member": "e⁻ + TiCl3(NSi2H6) → TiCl2(NSi2H6)⁺ (rearranged) + Cl + 2 e⁻", "note": "TiCl2(NSi2H6)⁺ has 2 new Ti–Si contacts at a bonding distance (2.66 Å) and 2 new Ti–H contacts at a bonding distance (1.95 Å). So this value isn't comparable with an intact ion's.", "ωB97M-V": 11.36, "PBE0-D3(BJ)": 11.3, "r²SCAN-D4": 11.39, "B2GP-PLYP-D3(BJ)": 11.33, "CCSD(T)": 11.39}, {"member": "e⁻ + ZrCl3(NSi2H6) → ZrCl2(NSi2H6)⁺ (rearranged) + Cl + 2 e⁻", "note": "ZrCl3(NSi2H6) has 1 further Zr–Si contact at a bonding distance (2.94 Å). ZrCl2(NSi2H6)⁺ has 1 new Zr–Si contact at a bonding distance (2.82 Å) and 1 new Zr–H contact at a bonding distance (2.09 Å). So this value isn't comparable with an intact ion's.", "ωB97M-V": 11.4, "PBE0-D3(BJ)": 11.34, "r²SCAN-D4": 11.43, "B2GP-PLYP-D3(BJ)": 11.39, "CCSD(T)": 11.42}, {"member": "e⁻ + HfCl3(NSi2H6) → HfCl2(NSi2H6)⁺ (rearranged) + Cl + 2 e⁻", "note": "HfCl3(NSi2H6) has 1 further Hf–Si contact at a bonding distance (2.94 Å). HfCl2(NSi2H6)⁺ has 2 new Hf–H contacts at a bonding distance (2.07, 2.08 Å). So this value isn't comparable with an intact ion's.", "ωB97M-V": 11.56, "PBE0-D3(BJ)": 11.49, "r²SCAN-D4": 11.58, "B2GP-PLYP-D3(BJ)": 11.54, "CCSD(T)": 11.57}, {"member": "e⁻ + SiCl3(NSi2H6) → SiCl2(NSi2H6)⁺ + Cl + 2 e⁻", "ωB97M-V": 11.64, "PBE0-D3(BJ)": 11.63, "r²SCAN-D4": 11.65, "B2GP-PLYP-D3(BJ)": 11.54, "CCSD(T)": 11.63}, {"member": "e⁻ + GeCl3(NSi2H6) → GeCl2(NSi2H6)⁺ + Cl + 2 e⁻", "ωB97M-V": 11.44, "PBE0-D3(BJ)": 11.4, "r²SCAN-D4": 11.43, "B2GP-PLYP-D3(BJ)": 11.35, "CCSD(T)": 11.41}, {"member": "e⁻ + SnCl3(NSi2H6) → SnCl2(NSi2H6)⁺ + Cl + 2 e⁻", "ωB97M-V": 11.55, "PBE0-D3(BJ)": 11.48, "r²SCAN-D4": 11.54, "B2GP-PLYP-D3(BJ)": 11.45, "CCSD(T)": 11.52}], "agreement": {"margin": 0.05, "all methods": {"on_each_member's_sign": {"agree": 6, "disagree": 0}, "on_each_pair's_order": {"agree": 10, "disagree": 0, "too_close_to_tell": 5}}, "PBE0-D3(BJ) against ωB97M-V": {"on_each_member's_sign": {"agree": 6, "disagree": 0}, "on_each_pair's_order": {"agree": 12, "disagree": 0, "too_close_to_tell": 3}, "mean_difference": -0.0517, "mean_absolute_difference_as_percent_of_the_mean_size": 0.4, "mean_absolute_difference_in_changes_between_members_as_percent_of_their_mean_size": 19.6}, "r²SCAN-D4 against ωB97M-V": {"on_each_member's_sign": {"agree": 6, "disagree": 0}, "on_each_pair's_order": {"agree": 11, "disagree": 0, "too_close_to_tell": 4}, "mean_difference": 0.0117, "mean_absolute_difference_as_percent_of_the_mean_size": 0.2, "mean_absolute_difference_in_changes_between_members_as_percent_of_their_mean_size": 16.6}, "B2GP-PLYP-D3(BJ) against ωB97M-V": {"on_each_member's_sign": {"agree": 6, "disagree": 0}, "on_each_pair's_order": {"agree": 10, "disagree": 0, "too_close_to_tell": 5}, "mean_difference": -0.0583, "mean_absolute_difference_as_percent_of_the_mean_size": 0.5, "mean_absolute_difference_in_changes_between_members_as_percent_of_their_mean_size": 37.7}, "CCSD(T) against ωB97M-V": {"on_each_member's_sign": {"agree": 6, "disagree": 0}, "on_each_pair's_order": {"agree": 11, "disagree": 0, "too_close_to_tell": 4}, "mean_difference": -0.00167, "mean_absolute_difference_as_percent_of_the_mean_size": 0.2, "mean_absolute_difference_in_changes_between_members_as_percent_of_their_mean_size": 23.6}}}, {"quantity": "the threshold at 0 K of dissociative attachment, with the electron on what remains, in eV", "methods_and_checks": ["A threshold is the least energy that an electron has to bring for the parts at rest, with no barrier or resonance calculated, and a negative one means that the step gives out energy. Single points in PySCF, in a triple-zeta basis with diffuse functions (quadruple zeta for CCSD(T)), on ωB97X-D3(BJ) structures, with a shared spin–orbit shift and, unless the value is vertical, zero-point energy. A member may never have been made. Each ion has the lowest form that any start reached. Other isomers weren't searched for, and may lie lower. Thresholds of attachment aren't checked against measurements."], "members": [{"member": "e⁻ + TiCl3(NSi2H6) → TiCl2(NSi2H6)⁻ + Cl", "note": "ωB97M-V is 0.53 eV from CCSD(T) for this value, so the main value is unsure. CCSD(T) is unsure, since its triples move it by 0.92 eV for this value.", "ωB97M-V": 1.95, "PBE0-D3(BJ)": 2.21, "r²SCAN-D4": 2.66, "B2GP-PLYP-D3(BJ)": 2.53, "CCSD(T)": 2.48}, {"member": "e⁻ + ZrCl3(NSi2H6) → ZrCl2(NSi2H6)⁻ (rearranged) + Cl", "note": "ZrCl3(NSi2H6) has 1 further Zr–Si contact at a bonding distance (2.94 Å). ZrCl2(NSi2H6)⁻ has 1 stretched or broken Zr–H bond (3.67 Å). So this value isn't comparable with an intact ion's.", "ωB97M-V": 3.62, "PBE0-D3(BJ)": 3.72, "r²SCAN-D4": 3.81, "B2GP-PLYP-D3(BJ)": 3.76, "CCSD(T)": 3.56}, {"member": "e⁻ + HfCl3(NSi2H6) → HfCl2(NSi2H6)⁻ + Cl", "note": "HfCl3(NSi2H6) has 1 further Hf–Si contact at a bonding distance (2.94 Å).", "ωB97M-V": 3.93, "PBE0-D3(BJ)": 3.94, "r²SCAN-D4": 4.03, "B2GP-PLYP-D3(BJ)": 3.99, "CCSD(T)": 3.78}, {"member": "e⁻ + SiCl3(NSi2H6) → SiCl2(NSi2H6)⁻ + Cl", "ωB97M-V": 2.1, "PBE0-D3(BJ)": 2.15, "r²SCAN-D4": 2.19, "B2GP-PLYP-D3(BJ)": 2.16, "CCSD(T)": 2.13}, {"member": "e⁻ + GeCl3(NSi2H6) → GeCl2(NSi2H6)⁻ + Cl", "ωB97M-V": 0.26, "PBE0-D3(BJ)": 0.36, "r²SCAN-D4": 0.31, "B2GP-PLYP-D3(BJ)": 0.36, "CCSD(T)": 0.36}, {"member": "e⁻ + SnCl3(NSi2H6) → SnCl2(NSi2H6)⁻ + Cl", "ωB97M-V": -0.29, "PBE0-D3(BJ)": -0.25, "r²SCAN-D4": -0.29, "B2GP-PLYP-D3(BJ)": -0.33, "CCSD(T)": -0.29}], "agreement": {"margin": 0.05, "all methods": {"on_each_member's_sign": {"agree": 6, "disagree": 0}, "on_each_pair's_order": {"agree": 14, "disagree": 1}}, "PBE0-D3(BJ) against ωB97M-V": {"on_each_member's_sign": {"agree": 6, "disagree": 0}, "on_each_pair's_order": {"agree": 14, "disagree": 1}, "mean_difference": 0.0933, "mean_absolute_difference_as_percent_of_the_mean_size": 4.6, "mean_absolute_difference_in_changes_between_members_as_percent_of_their_mean_size": 4.7}, "r²SCAN-D4 against ωB97M-V": {"on_each_member's_sign": {"agree": 6, "disagree": 0}, "on_each_pair's_order": {"agree": 14, "disagree": 1}, "mean_difference": 0.19, "mean_absolute_difference_as_percent_of_the_mean_size": 9.4, "mean_absolute_difference_in_changes_between_members_as_percent_of_their_mean_size": 12.7}, "B2GP-PLYP-D3(BJ) against ωB97M-V": {"on_each_member's_sign": {"agree": 6, "disagree": 0}, "on_each_pair's_order": {"agree": 14, "disagree": 1}, "mean_difference": 0.15, "mean_absolute_difference_as_percent_of_the_mean_size": 8.1, "mean_absolute_difference_in_changes_between_members_as_percent_of_their_mean_size": 10.8}, "CCSD(T) against ωB97M-V": {"on_each_member's_sign": {"agree": 6, "disagree": 0}, "on_each_pair's_order": {"agree": 14, "disagree": 1}, "mean_difference": 0.075, "mean_absolute_difference_as_percent_of_the_mean_size": 7.2, "mean_absolute_difference_in_changes_between_members_as_percent_of_their_mean_size": 12.5}}}]}